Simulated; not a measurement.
{"formula": "W3Al", "space_group": "Pm-3n", "property": "surface energy and work function", "of": {"face": "(1 1 0)", "termination": "half a plane of Al, with W at 0.88 Å beneath it as cut"}, "method": {"name": "r²SCAN on a slab", "program": "dft", "known_error": "In our r²SCAN tests, work functions were 0.2 eV too low on average and up to 0.7 (37 faces of 16 crystals), and five elements' mean surface energies within 21% of measurement; compounds' are untested."}, "notes": ["The surface stress is rough: in our test on one face of a metal, it went from 0.8 to 1.9 N/m with the mesh and the thickness.", "The cut leaves half of one plane on each side, and a face that ends in a whole plane can have very different values.", "The slab is bare and stoichiometric. A learned potential (PET-OMat) chose its cut and starting positions, from which r²SCAN relaxed it. A reconstruction may have been missed, and no other thickness was tried.", "The values leave out spin–orbit coupling."], "values": {"surface_energy_J_per_m2": 3.15, "work_function_eV": 4.53, "tensile_surface_stress_averaged_over_directions_N_per_m": 3.8, "outer_atoms_move_out_from_slab_middle_A": {"Al": -0.1}}, "structure": {"cell": {"a": 4.972}, "sites": [["W", "6c", 0.25, 0, 0.5], ["Al", "2a", 0, 0, 0]], "relaxed_in": "r²SCAN", "starting_structure": "a calculated one from the Alexandria database", "slab": {"atoms": 24, "thickness_A": 10.5, "surface_cell": {"a": 4.97, "b": 7.03, "gamma": 90.0}}}, "ground_state": {"method": "r²SCAN", "program": "dft", "energy_above_hull_meV_per_atom": 0, "magnetic_order": "none"}, "notes_on_the_results": {"notes": ["The cut breaks 34.3 W–Al (2.78 Å) and 28.6 W–W (2.49 to 3.04 Å) bonds per nm², for the two new faces together.", "Another cut of this face gives 3.22 J/m², as the mean of its two sides."]}, "run_times": {"this_property": ["The learned potential PET-OMat, first guess at the structure, which DFT may not use (8 atoms): 9 s on 4 vCPUs (AMD EPYC).", "The learned potential PET-OMat, screening and relaxations of candidate slabs, 3 runs (at most 112 atoms): from 46 s (1 face) to 2.9 min (8 faces) on 16 vCPUs (AMD EPYC), summing to 4.7 min.", "r²SCAN relaxation in a fixed cell, 5 runs (cell with vacuum): from 44 s (48 atoms, 36 k-points, 7 steps) to 1.9 min (48 atoms, 30 k-points, 6 steps) on 16 vCPUs, summing to 6.7 min.", "r²SCAN single point, 6 runs: from 16 s (16 atoms, 896 k-points) to 1.7 min (48 atoms, 56 k-points, cell with vacuum) on 16 vCPUs, summing to 5.0 min.", "r²SCAN single point, 3 runs (8 atoms): from 24 s (1,694 k-points) to 63 s (1,792 k-points) on 4 vCPUs (Intel Xeon), summing to 2.4 min.", "Together these used 4.6 vCPU-hours.", "These runs were for 5 cuts of its faces together."]}}